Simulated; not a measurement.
{"formula": "RhAs3", "space_group": "Im-3", "property": "Seebeck coefficient against doping and temperature", "of": {"carriers": "electrons"}, "method": {"name": "Boltzmann equation at a constant relaxation time, on r²SCAN's bands with spin–orbit coupling", "program": "The DFT code and BoltzTraP2 26.3.1", "known_error": "In our tests on six undoped semimetals at 300 K, it had the wrong sign in four, and missed the measured coefficients by 9 to 177 μV/K. In later tests with the DFT code on ScAs and WSi₂, whose bands overlap by over 1 eV, it had the right signs, and missed their small coefficients by up to 7 μV/K. In our tests on 18 doped crystals with gaps under 1 eV in r²SCAN, it missed 76 measured coefficients by 24 μV/K in the median, and nine in ten by under 100."}, "notes": ["BoltzTraP2 interpolated the bands from 147 k-points that symmetry leaves distinct, and misses further points near the edges by about 2 meV.", "The undoped values hang on the gap, and the coefficient above all on the assumption that electrons and holes have the same relaxation time.", "Each mass is that of one parabolic band with as many electrons and the same conductivity or Seebeck coefficient. Those are of the electrons alone, and count the undoped crystal's own among them.", "While one sign of carrier conducts, the coefficient depends on how the relaxation time changes with energy, and not on its length. The second set of values has scattering in proportion to the density of states, which in doped crystals missed measurements by more, nearly always falling short, and sometimes had the wrong sign.", "Doping only moves the Fermi level in the static crystal's bands, which is crude at 10²¹ per cm³. Phonon drag and polarons are left out, and whether the crystal can be so doped or so heated isn't calculated."], "caution": "Some of these results are doubtful; see the notes after them.", "structure": {"cell": {"a": 8.499}, "sites": [["Rh", "8c", 0.25, 0.25, 0.25], ["As", "24g", 0, 0.1457, 0.3485]], "relaxed_in": "r²SCAN", "starting_structure": "a measured one from the Crystallography Open Database"}, "values": {"net_doping_per_cm3": [1e+18, 1e+19, 1e+20, 1e+21], "seebeck_coefficient_microvolt_per_K": {"300 K": [16, -120, -230, -66], "600 K": [28, -2, -190, -126], "900 K": [30, 18, -104, -163]}, "seebeck_coefficient_with_scattering_by_density_of_states_microvolt_per_K": {"300 K": [65, 95, 125, -42], "600 K": [46, 53, 99, 51], "900 K": [41, 44, 70, 107]}, "conductivity_over_relaxation_time_1e18_per_ohm_m_s": {"300 K": [1.0, 0.99, 3.9, 28], "600 K": [3.2, 3.0, 4.0, 25], "900 K": [5.7, 5.6, 5.6, 23]}, "undoped_seebeck_coefficient_microvolt_per_K": {"300 K": 29, "600 K": 31, "900 K": 31}, "undoped_seebeck_coefficient_with_scattering_by_density_of_states_microvolt_per_K": {"300 K": 61, "600 K": 45, "900 K": 41}, "undoped_conductivity_over_relaxation_time_1e18_per_ohm_m_s": {"300 K": 1.1, "600 K": 3.2, "900 K": 5.8}, "undoped_carriers_of_each_sign_per_cm3": {"300 K": 3.6e+18, "600 K": 1.6e+19, "900 K": 3.7e+19}, "fermi_level_above_the_conduction_band_bottom_eV": {"300 K": [-0.06, -0.03, 0.02, 0.13], "600 K": [-0.14, -0.12, -0.04, 0.11], "900 K": [-0.21, -0.2, -0.12, 0.08]}, "conductivity_mass_in_electron_masses": {"300 K": [0.69, 0.7, 0.75, 1.0], "600 K": [0.94, 0.94, 0.96, 1.1], "900 K": [1.1, 1.1, 1.1, 1.3]}, "seebeck_mass_in_electron_masses": {"300 K": [2.8, 2.9, 3.0, 2.3], "600 K": [2.6, 2.6, 2.6, 2.4], "900 K": [2.5, 2.5, 2.5, 2.5]}, "highest_power_factor_over_relaxation_time_1e10_W_per_m_K2_s": {"300 K": 25, "600 K": 41, "900 K": 60}, "doping_at_that_power_factor_per_cm3": {"300 K": 3e+20, "600 K": 6e+20, "900 K": 1e+21}, "seebeck_coefficient_at_that_power_factor_microvolt_per_K": {"300 K": -166, "600 K": -157, "900 K": -163}, "gap_of_these_bands_eV": 0.0}, "ground_state": {"method": "r²SCAN", "program": "dft", "energy_above_hull_meV_per_atom": 0, "magnetic_order": "none"}, "notes_on_the_results": {"notes": ["The undoped crystal's own electrons and holes change the coefficient by 10 μV/K or more up to 10²⁰ per cm³ at 300 K, up to 10²⁰ at 600 K and up to 10²⁰ at 900 K, and the second set's often at heavier doping and lower temperature too. Those values, of which some even have their sign reversed, hang on the gap, and on giving electrons and holes the same relaxation time. r²SCAN can close a real gap. HSE06 gives these bands a gap of 0.04 eV.", "The bands have next to no gap or overlap, against a gap or overlap of under 0.05 eV without spin–orbit coupling. A narrow gap or an overlap can change much with the method, and these results with it.", "Within 0.3 eV of their bottom, the conduction bands have minima at Γ (one valley), at Γ (one valley, 0.04 eV higher), at a point near k = (0.28, 0, 0.12) (6 valleys, 0.04 eV higher) and at Γ (one valley, 0.25 eV higher). Here k is in the reciprocal axes of the conventional cell. Valleys with a barrier of under 15 meV between them count as one.", "If the real crystal has a gap, even HSE06 may leave it too narrow or closed, since the structure was relaxed without one, which can move the bonds that set it.", "The highest power factor is sought among the dopings of 10¹⁷ to 10²¹ per cm³ that give the coefficient the carriers' own sign, and leave the Fermi level within 0.5 eV of the gap. At 900 K it is still rising at one of those limits.", "The remaining notes are on the crystal's structure and ground state.", "The ground state's bands, in r²SCAN, touch or overlap only slightly, and that functional can close a real gap."]}, "run_times": {"this_property": ["r²SCAN+SOC single point with band energies, 4 runs (16 atoms, 6×6×6 k-mesh): from 24 s (bands at 11 k-points) to 53 s (bands at 63 k-points) on 16 vCPUs (AMD EPYC), summing to 2.8 min.", "BoltzTraP2, band interpolation and Boltzmann transport (16 atoms, 9 bands, 147 irreducible k-points): 5 s on 4 vCPUs (Intel Xeon).", "BoltzTraP2, band interpolation and search for valleys (16 atoms, 9 bands, 147 irreducible k-points): 5 s on 4 vCPUs (Intel Xeon).", "Together these used 45 vCPU-minutes."]}}